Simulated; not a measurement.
{"formula": "Ag3VSe3S", "space_group": "R3m", "property": "lattice thermal conductivity", "of": {"temperature_K": 600}, "method": {"name": "the phonons' Boltzmann equation with three-phonon, four-phonon and isotope scattering, and wave-like tunnelling between branches, on forces from r²SCAN+rVV10", "program": "The DFT code, phono3py 4.13 and FourPhonon 1.3, with our own scripts for the force constants", "known_error": "In our tests near 300 K, some in PBEsol, crystals that were too anharmonic for this method or had imaginary modes came out at 0.3 to 4 times the measured value."}, "notes": ["Se and S are ordered here on sites with like surroundings, over which a real sample may mix them at random. The conductivity is the ordered model's. Scattering by disorder is left out, so the disordered alloy's may be several times lower, above all where it mixes unlike masses.", "Wavevectors q are in the reciprocal axes of the conventional cell.", "The remaining notes are on the crystal's structure and ground state.", "r²SCAN+rVV10 puts Cu's and Ag's filled d levels too high, so such a compound's gap is typically 0.6 to 1.1 eV too narrow, and can close."], "caution": "Some of these results are doubtful; see the notes after them.", "values": {"conductivity_W_per_m_K": null}, "structure": {"cell": {"a": 8.378, "c": 10.852}, "sites": [["Ag", "9b", 0.1674, 0.8326, 0], ["V", "3a", 0, 0, 0.1655], ["Se", "9b", 0.1562, 0.8438, 0.2374], ["S", "3a", 0, 0, 0.9614]], "relaxed_in": "r²SCAN+rVV10", "starting_structure": "a calculated one from the Open Quantum Materials Database"}, "ground_state": {"method": "r²SCAN+rVV10", "program": "dft", "energy_above_hull_meV_per_atom": 92, "magnetic_order": "none"}, "notes_on_the_results": {"notes": ["The conductivity isn't settled, since in displacements as large as thermal motion's at 600 K the cubic forces are 30.5% of the harmonic ones, and we trust force constants of the lattice at rest only up to 30%. The fitted force constants give no imaginary phonon.", "Its phonons' widths are on average 12.6% of their frequencies, where we trust this perturbation theory only up to 8%. Without four-phonon scattering, whose calculated rates are unsure once they are so high, the mean width would be 4.7%. The solution itself came to 0.50 W/(m K), as a mean over directions. That and the figures below may be far off, and count as no values. In our tests, crystals that were too anharmonic mostly came out at 0.4 to 0.9 times their measured conductivities, but CuI at 4 times. The force constants were fitted to the forces in 170 randomly displaced supercells, with Born charges found by perturbation theory with r²SCAN.", "By direction, the solution came to 0.46 W/(m K) in the plane of a and b, and 0.58 along c.", "The heat capacity is 1.48 MJ/(m³ K). In displacements as large as classical thermal motion's, the cubic forces are 31% of the harmonic ones. The strongest bonds set that figure, which says little of a loosely held atom. Over all the modes, most of which carry little heat, the phonons' widths are on average 12.6% of their frequencies, and would be 4.7% without four-phonon scattering. Four-phonon collisions make 56% of the scattering of those that carry the heat.", "Half of the heat is carried by phonons below 17 cm⁻¹, and nine tenths below 52, in a spectrum that reaches 409 and whose widest gap runs from 321 to 396. Half is carried by free paths of over 11 nm, in modes that hold 0.50% of the heat capacity. Half is carried by phonons that are faster than 1.5 km/s, and half by those that live longer than 7.2 ps. These medians follow whichever modes still carry the heat, so more scattering can raise them.", "By frequency, in steps of 10 cm⁻¹ from zero, the shares of the heat are 15, 43, 16, 5, 8, 6, 0 and 1%, with 5% above 80. By branch, counted from the lowest at each wavevector, the first 6 carry 19, 35, 22, 4, 7 and 8%, and the other 18 together 6%.", "These are the 8 modes with the largest shares of the heat on this mesh of 1,701 wavevectors, each with its number of equivalent wavevectors, its frequency, speed and lifetime, and their joint share: branch 3 at q = (1/9, 0, 0), ×6, 13 cm⁻¹, 2.7 km/s, 27 ps, 6.9%; branch 2 at q = (1/9, 0, 0), ×6, 8 cm⁻¹, 1.9 km/s, 51 ps, 6.1%; branch 3 at q = (0, 0, 1/7), ×2, 12 cm⁻¹, 2.6 km/s, 65 ps, 4.7%; branch 2 at q = (1/9, 1/9, 1/7), ×12, 13 cm⁻¹, 1.9 km/s, 21 ps, 3.5%; branch 3 at q = (0, 1/9, 1/7), ×6, 18 cm⁻¹, 2.5 km/s, 15 ps, 2.7%; branch 2 at q = (1/9, 0, 1/7), ×6, 7 cm⁻¹, 1.1 km/s, 79 ps, 2.6%; branch 2 at q = (0, 1/9, 1/7), ×6, 12 cm⁻¹, 1.7 km/s, 27 ps, 2.3%; branch 1 at q = (1/9, 0, 0), ×6, 6 cm⁻¹, 1.5 km/s, 27 ps, 2.1%. The modes nearest Γ also stand for the longer waves that the mesh misses, so their shares, and those of the lowest frequencies, depend on the mesh. The four-phonon rates are sampled at random, so the lifetime and share of a mode that is scattered mostly that way can be far off.", "It would be 146% higher without four-phonon scattering, the same with one isotope of each element, and the same by relaxation times. The rise without four-phonon scattering is more than those collisions' share suggests, partly since it rests on modes with little other scattering, which are sampled coarsely. Tunnelling between modes gives 28% of it, or 0.14 W/(m K), which is left out of the shares of the heat above. Our own correction for the longest sound waves, which phono3py's mesh samples poorly, gives 10% of the conductivity. In grains of 100 nm, whose walls scatter every phonon, it is 0.43 W/(m K), or 86% as much. That includes 0.14 W/(m K) of tunnelling, which was calculated again with the walls' scattering added to the modes' widths. Of the heat in those grains, tunnelling aside, half is carried below 21 cm⁻¹ and nine tenths below 55, and the lowest three branches carry 69%. With tunnelling, the conductivity within such a grain is 0.40 W/(m K) along a, 0.40 along b and 0.48 along c. Tunnelling isn't calculated again for the mean values without four-phonon scattering and with one isotope of each element, but is held at 0.14 W/(m K).", "By the fitted force constants, the lowest optical mode at Γ is 28 cm⁻¹, moving the atoms mostly perpendicular to c, with 71% of its kinetic energy on Ag and 29% on Se; and the lowest mode of the waves that double the cell, at q = (1/2, 0, 1/2), is 13 cm⁻¹, moving the atoms mostly perpendicular to c, with 57% of its kinetic energy on Ag and 31% on Se. Under 40 cm⁻¹ the fit can be off by tens of cm⁻¹, and can hide a weak instability. A mode can be low because its atoms are heavy, so these shares needn't show which atom is held most loosely.", "At 600 K its phonons are strongly damped. Heat then also shifts their frequencies, which is left out, and can change the value by a third or more.", "A separate calculation of its harmonic spectrum, by frozen waves, found no imaginary mode at its own wavevectors."]}, "run_times": {"this_property": ["Drawing of randomly displaced supercells: 1 s on 4 vCPUs (AMD EPYC).", "r²SCAN+rVV10 single point, 136 runs: from 6 s (40 atoms, 4 k-points) to 25 s (40 atoms, 18 k-points) on 16 vCPUs, summing to 27 min.", "r²SCAN+rVV10 single point, 38 runs: from 12 s (24 atoms, 2×2×2 k-mesh) to 29 s (32 atoms, 6 k-points) on 4 vCPUs (AMD EPYC), summing to 13 min.", "r²SCAN DFPT permittivity and Born charges with their ground state (8 atoms, 108 k-points, further k-points of its own for the field's response): 18 s on 16 vCPUs (AMD EPYC).", "phono3py and FourPhonon, phonon Boltzmann transport with three-phonon scattering and randomly sampled four-phonon processes, after a fit of force constants to given forces (8 atoms, 1,701 three-phonon q-points): 2.6 min on 16 vCPUs (AMD EPYC).", "Together these used 8.8 vCPU-hours."]}}